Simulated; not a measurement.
{"formula": "MnPdAs", "space_group": "P2_1/m", "property": "relaxed structure and formation energy", "method": {"name": "r²SCAN", "program": "dft", "known_error": "On magnetic metals in our tests, it missed measured formation enthalpies by 0.08 eV per atom and volumes by 2% on average. Its competing phases and elements may have used any of our builds. Put on one zero, their energies agreed within 0.13 meV per atom in nine of ten, but about one magnetic run in fifty ended in another state."}, "notes": ["A learned potential took the relaxation's first steps, and DFT finished it. No distortion of lower symmetry was looked for, except any that an order of spins or orbitals brings, so the crystal may be unstable against one.", "The hull is built from a list of measured and predicted phases of these elements, in the same method. Most of those were relaxed by a learned potential and then loosely by DFT, which in a few left the potential's cell as it was.", "In our tests the cohesive energies of 22 transition metals missed by 0.4 eV per atom on average, and a compound carries its elements' errors in proportion.", "The states at the Fermi level are averaged over about 0.1 eV.", "r²SCAN can give a metal moments that are too large, or that the real one lacks, and can choose the wrong order.", "r²SCAN's large moments on Mn made several metals' volumes over 5% too large in our tests."], "caution": "Some of these results are doubtful; see the notes after them.", "values": {"formation_energy_eV_per_atom": -0.345, "energy_above_hull_meV_per_atom": 111, "cohesive_energy_eV_per_atom": 3.75, "band_gap_eV": 0.0, "states_at_fermi_level_per_eV_per_atom": 0.47, "unenhanced_sommerfeld_coefficient_mJ_per_K2_per_mol_of_atoms": 1.1, "density_g_per_cm3": 8.35, "volume_Å3_per_atom": 15.66, "magnetic_order": "antiferromagnetic", "kind_of_order_is_decided_in_this_method": true, "net_moment_μB_per_formula_unit": 0.0, "dimensions_of_bonding": 3, "is_polar": false, "nearest_neighbours_Å": {"Mn–As": 2.56, "Pd–As": 2.59}, "neighbours": {"Mn": "4 As (2 at 2.56, 1 at 2.58 and 1 at 2.75 Å), 4 Pd (1 at 2.72, 2 at 2.73 and 1 at 2.90 Å) and 4 Mn (2 at 2.74 and 2 at 2.80 Å) [MnAs₄ tetrahedron, angles 95 to 118°]", "Pd": "5 As (1 at 2.59, 2 at 2.76 and 2 at 2.80 Å), 4 Mn (1 at 2.72, 2 at 2.73 and 1 at 2.90 Å) and 2 Pd at 3.15 Å", "As": "4 Mn (2 at 2.56, 1 at 2.58 and 1 at 2.75 Å) and 5 Pd (1 at 2.59, 2 at 2.76 and 2 at 2.80 Å)"}, "lowest_mixture_of_other_formulas": [{"formula": "MnPd", "space_group": "P4/mmm", "share_of_atoms": 0.444, "formation_energy_eV_per_atom": -0.544, "structure_is_from": "the Materials Project"}, {"formula": "PdAs2", "space_group": "Pa-3", "share_of_atoms": 0.333, "formation_energy_eV_per_atom": -0.345, "structure_is_from": "the Materials Project"}, {"formula": "MnAs", "space_group": "P6_3/mmc", "share_of_atoms": 0.222, "formation_energy_eV_per_atom": -0.446, "structure_is_from": "the Materials Project"}], "energy_above_that_mixture_meV_per_atom": 111}, "structure": {"cell": {"a": 4.045, "b": 3.781, "c": 6.234, "beta": 99.71}, "sites": [["Mn", "2e", 0.2449, 0.25, 0.498], ["Pd", "2e", 0.6936, 0.25, 0.1812], ["As", "2e", 0.7905, 0.25, 0.781]], "relaxed_in": "r²SCAN", "before_relaxation": {"source": "a calculated one from the Alexandria database", "space_group": "P4/nmm", "origin_choice": 2, "cell": {"a": 3.8, "c": 6.175}, "sites": [["Mn", "2a", 0.75, 0.25, 0], ["Pd", "2c", 0.25, 0.25, 0.3516], ["As", "2c", 0.25, 0.25, 0.7571]]}}, "notes_on_the_results": {"notes": ["The crystal's relaxation began in space group P4/nmm with 6 atoms in the primitive cell, and didn't keep that symmetry.", "Through its 4 As, Mn shares edges with 4 Mn and 4 Pd, and corners with 4 Mn (Mn–As–Mn 95 to 99°) and 12 Pd. Through its 5 As, Pd shares edges with 4 Mn and 8 Pd, and corners with 12 Mn and 4 Pd (Pd–As–Pd 170°).", "The formation energy is relative to antiferromagnetic δ-Mn (lower in r²SCAN than its usual form), fcc Pd (ferromagnetic in r²SCAN, unlike the real metal; the moments lower that metal by about 10 meV per Pd atom) and black As (not its usual form).", "Another structure of this formula, one from the Materials Project in space group P-62m, lies 80 meV per atom below the crystal. That structure has a formation energy of −0.426 eV per atom and 16.1 Å³ per atom, and is listed with 9 atoms in its primitive cell. On its own mesh of k-points, that structure's gap is zero in r²SCAN (a full calculation may find another magnetic order, and a gap that differs by about 1 eV). The Materials Project or the COD lists a sample in that space group.", "Against the structure on which the magnetic orders were first compared, the lowest one's relaxation strains the crystal by up to 10.8% and shifts atoms by up to 0.25 Å."]}, "run_times": {"relaxation_and_ground_state": ["The learned potential PET-OMat, first guess at the structure, which DFT may not use (6 atoms): 9 s on 4 vCPUs (Intel Xeon).", "r²SCAN single point, 12 runs (spin-polarised): from 12 s (6 atoms, 384 k-points, light settings) to 36 s (12 atoms, 200 k-points, light settings) on 4 vCPUs (Intel Xeon), summing to 4.5 min.", "r²SCAN single point, 13 runs (spin-polarised): from 8 s (12 atoms, 250 k-points, light settings) to 1.8 min (24 atoms, 256 k-points) on 16 vCPUs, summing to 7.6 min.", "r²SCAN relaxation (6 atoms, 392 k-points, spin-polarised, 7 steps): 87 s on 4 vCPUs (Intel Xeon).", "r²SCAN relaxation, 11 runs (spin-polarised): from 24 s (12 atoms, 200 k-points, 9 steps) to 2.5 min (24 atoms, 100 k-points, 15 steps) on 16 vCPUs, summing to 12 min.", "r²SCAN single point with band energies (24 atoms, 256 k-points, bands at 204 k-points, spin-polarised): 96 s on 16 vCPUs (AMD EPYC).", "Together these used 6.1 vCPU-hours."]}}